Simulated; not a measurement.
{"formula": "LiAcPuO5", "space_group": "C2/c", "property": "magnetic ground state among collinear orders", "method": {"name": "r²SCAN", "program": "dft", "known_error": "On compounds of Ce, Yb and the actinides in our tests, it told rightly whether a magnet has a net moment or is an antiferromagnet in 29 of 41, and gave moments to 30 of 43 that have no magnetic order."}, "notes": ["The moments are spins alone, and a site's is that within a sphere whose radius is about 0.4 of its atom's shortest bond.", "A label such as O1 counts that element's sites, in the structure's order.", "The values with spin–orbit coupling rest on a further run, with no atom moved and the spins started along c. All the others leave it out. A small change in an actinide's spin doesn't show that the coupling matters little.", "A partly filled 5f shell has several states in r²SCAN, and a calculation can end in one that is up to 0.1 eV per atom above the lowest, with another gap and another ranking of the magnetic orders.", "The moments on plutonium are the spins alone, without the orbital moment, which opposes the spin and is usually as large or larger. The real moments on plutonium, and their order, may be quite different, or they may vanish.", "r²SCAN puts the filled 5f levels of plutonium too high and the empty ones too low, so the real gap may be much wider than r²SCAN's, as it was by 1.5 to 2 eV in our tests of three dioxides.", "With spin–orbit coupling a gap in r²SCAN is usually too narrow, so it needn't be nearer the real one than the gap without."], "caution": "Some of these results are doubtful; see the notes after them.", "structure": {"cell": {"a": 7.065, "b": 9.708, "c": 8.093, "beta": 116.72}, "sites": [["Li", "4e", 0, 0.0589, 0.25], ["Ac", "4e", 0, 0.4262, 0.25], ["Pu", "4c", 0.25, 0.25, 0], ["O", "4e", 0, 0.6782, 0.25], ["O", "8f", 0.048, 0.2054, 0.0944], ["O", "8f", 0.2383, 0.4524, 0.086]], "relaxed_in": "r²SCAN", "starting_structure": "a calculated one from the Alexandria database"}, "values": {"magnetic_order": "antiferromagnetic", "kind_of_order_is_decided_in_this_method": false, "net_moment_μB_per_formula_unit": 0.0, "site_moments_μB": {"Pu": [1.95, -1.95], "O1": [0.04, -0.04], "O2": [0.1, -0.1], "O3": [0.07, -0.07]}, "with_spin_orbit": {"sizes_of_spin_moments_μB": {"Pu": 1.79}}, "without_it_on_the_same_k_points": {"sizes_of_spin_moments_μB": {"Pu": 1.95}}, "list_of_orders": [{"order": "the ground state's order (spins opposed in none of the Pu–Pu pairs at 4.00 Å and half at 6.00 Å)", "energy_meV_per_magnetic_atom": -0.7}, {"order": "parallel spins", "energy_meV_per_magnetic_atom": 0}, {"order": "spins opposed in none of the Pu–Pu pairs at 4.00 Å and all at 6.00 Å", "energy_meV_per_magnetic_atom": 0.3}, {"order": "spins opposed in half of the Pu–Pu pairs at 4.00 Å and 3/4 at 6.00 Å", "energy_meV_per_magnetic_atom": 5.2}, {"order": "spins opposed in all of the Pu–Pu pairs at 4.00 Å and all at 6.00 Å", "energy_meV_per_magnetic_atom": 10.4}]}, "ground_state": {"method": "r²SCAN", "program": "dft", "energy_above_hull_meV_per_atom": 34}, "notes_on_the_results": {"notes": ["By their coarse meshes of k-points, the list's energies can be several meV off.", "The magnetic order is undecided, since the lowest states are too close to rank with confidence. One of them has a net moment of 2.0 μB per formula unit, and the values are for another. Spins are parallel out to 4.00 Å, and opposed in half of the Pu–Pu pairs at 6.00 Å and in half at 6.32 Å. The spins form alternating (1 1 −1) layers, 5.3 Å apart. The pairs that O bridges at over 140° are Pu–O–Pu at 4.00 Å (142°), all parallel.", "This is the lowest state found from 11 collinear starts. The list's distances and energies, per Pu, are from rougher runs with fewer k-points, on the structure relaxed from parallel spins. With the full k-points, and relaxed only where that promised a gain, this state lies 0.7 meV per Pu below parallel spins. Relaxing this order promised next to no gain, so its structure is the one to which the parallel start relaxed. The gap depends on the order: in r²SCAN and on the same k-points, another state, with a net moment of 2.0 μB per formula unit, has a gap that is 0.08 eV narrower. The list leaves out further states, from +5.6 up.", "The ground state's band edges weren't searched for again with spin–orbit coupling, so its gap with that may be too wide."]}}